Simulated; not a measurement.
{"formula": "SrNiRhGe2", "space_group": "P4/nmm", "property": "electric field gradients and quadrupole couplings", "method": {"name": "r²SCAN", "program": "our DFT code", "known_error": "In our tests on 74 crystals, 83 quadrupole couplings of various elements lay typically 10% from the measured ones, and within 25% four times in five, though small ones can be far off."}, "notes": ["The gradients are for atoms at rest. Vzz is the tensor's principal value of largest size. A coupling is the size of eQVzz/h, for the isotope's tabulated quadrupole moment Q (Stone, IAEA, INDC(NDS)-0833, 2021). A site's number counts its element's sites in the structure's order.", "The gradient at Ni is less sure than the known error says. In our repeats of gradients over 0.3 × 10²¹ V/m² that passed our other checks, our DFT code's and VASP's sizes differed by over a quarter at 17 of 48 sites of Ni and 12 of 44 of Ir, against 4% of all others."], "caution": "Some of these results are doubtful; see the notes after them.", "structure": {"origin_choice": 2, "cell": {"a": 4.206, "c": 10.087}, "sites": [["Sr", "2c", 0.25, 0.25, 0.2565], ["Rh", "2a", 0.75, 0.25, 0], ["Ni", "2c", 0.25, 0.25, 0.6197], ["Ge", "2b", 0.75, 0.25, 0.5], ["Ge", "2c", 0.25, 0.25, 0.8703]], "relaxed_in": "r²SCAN", "starting_structure": "a guess, made by putting other elements into a known structure and scaling its cell"}, "values": {"sites": {"Sr": {"Vzz_1e21_V_per_m2": -0.84, "asymmetry": 0.0, "isotope": "87Sr", "quadrupole_coupling_size_MHz": 6.19, "highest_NQR_line_MHz": 1.03}, "Rh": {"Vzz_1e21_V_per_m2": 2.96, "asymmetry": 0.0}, "Ni": {"Vzz_1e21_V_per_m2": -3.4, "asymmetry": 0.0, "isotope": "61Ni", "quadrupole_coupling_size_MHz": 13.3, "highest_NQR_line_MHz": 6.67}, "Ge1": {"Vzz_1e21_V_per_m2": -10.8, "asymmetry": 0.0, "Vzz_axis": "along c", "isotope": "73Ge", "quadrupole_coupling_size_MHz": 51.2, "highest_NQR_line_MHz": 8.54}, "Ge2": {"Vzz_1e21_V_per_m2": -2.81, "asymmetry": 0.0, "Vzz_axis": "along c (towards a neighbouring Ni)", "isotope": "73Ge", "quadrupole_coupling_size_MHz": 13.3, "highest_NQR_line_MHz": 2.22}}}, "ground_state": {"method": "r²SCAN", "program": "our DFT code", "energy_above_hull_meV_per_atom": 27, "magnetic_order": "none"}, "notes_on_the_results": {"notes": ["By Löwdin's projections, Ge1's p orbital along the axis of Vzz holds 1.13 electrons, and the two across it 0.89 each on average; Ge2's p orbital along the axis of Vzz holds 1.01 electrons, and the two across it 0.93 each on average. These counts move charge from anions to cations, so they compare only between sites with like neighbours, and to about 0.03 electron. In our tests such counts followed large changes of a gradient, but not always those of about 10%.", "At Sr, Rh and Ni, a coarser mesh of k-points may change the gradient by up to a quarter, or by 0.04 × 10²¹ V/m² where it is small."]}, "run_times": {"this_property": ["Our DFT code, r²SCAN single point with electric field gradients (10 atoms, 2,250 k-points): 26 s on 16 vCPUs (Intel Xeon).", "Our DFT code, r²SCAN single point with electric field gradients (10 atoms, 1,024 k-points): 63 s on 4 vCPUs (Intel Xeon).", "Our DFT code, r²SCAN single point (10 atoms, 486 k-points): 57 s on 4 vCPUs (Intel Xeon).", "Together these used 15 vCPU-minutes."]}}